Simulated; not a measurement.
{"material": "amorphous Zr₀.₈Hf₀.₂O₂ on SiGe", "family": "amorphous insulators on silicon, germanium and other cubic channels", "design": {"channel": "SiGe", "host": "Zr", "guest": "Hf", "share": 0.2, "nitrogen": 0}, "what": "one cell of amorphous Zr₀.₈Hf₀.₂O₂", "formula": "Hf7Zr28O70", "method": "Quenched from the melt with the learned potential PET-MAD, which also gave the vibrations, and relaxed with its cell in r²SCAN (our DFT code). The gap with vibrations is from one snapshot, so its difference from the gap at rest is noisy. A gap is at Γ. It passes over one filled level for every 20 anions, and up to as many empty ones that are spread over fewer than ten atoms. The optical permittivity is from r²SCAN in VASP.", "check_against_measurements": {"summary": "This method failed its check, against internal photoemission from one group on 12 channels and photoemission from seven groups on silicon. Between channels, a change in the insulator's conduction edge over the channel's valence edge was 0.68 eV off (root mean square), where 0.5 was allowed and predicting no change gives 0.70. A change of insulator was 0.69 eV off for electrons, against 0.64, and 0.87 for holes, against 0.92. Without silica, both were about twice as far off as predicting no change. Against internal photoemission, the conduction edges of insulators other than silica lay 0.5 eV too low on silicon, on average, and 0.5 eV too high on germanium. Barriers for holes were 0.7 eV too high on average, and Al₂O₃'s and HfO₂'s on silicon 0.9 to 2.3 eV too high. Nine of the alloy channels weren't compared, SiGe among them. The channel's gap, which the barrier for electrons subtracts, is unchecked, as are the density, the permittivity and the bonds.", "properties": {}}, "caveats": ["By our own rule, a cell is partly crystallised if its cations' strongest Bragg peak is over half a perfect crystal's. Glassy ones have 0.15 to 0.4 of it, and some lie between.", "The hybrid's gaps of these glasses can miss those of real films by about 2 eV either way. Silica's is 9.9 eV against a measured 8.9 (Afanas'ev and Stesmans, 2000)."], "quench_ps": 14.1, "partly_crystallised": false, "density_g_cm3": 6.132, "optical_permittivity_zz": 4.495, "gap_ev": {"r2scan": 4.113, "hse06": 5.192, "dielectric_dependent_pbe0": 5.697, "dielectric_dependent_pbe0_with_vibrations": 5.321}, "cations": {"Hf": {"anions_around": 6.429, "median_bond_angstrom": 2.117}, "Zr": {"anions_around": 6.786, "median_bond_angstrom": 2.146}}, "largest_force_left_ev_angstrom": 0.096, "structure_from_learned_potential": {"lattice_angstrom": [[11.088, 0.0, 0.0], [0.0, 11.088, 0.0], [0.0, 0.0, 11.088]], "sites_fractional": [["O", 0.2147, 0.7391, 0.1677], ["O", 0.6947, 0.5481, 0.0502], ["O", 0.7958, 0.3985, 0.2431], ["O", 0.7025, 0.2014, 0.2774], ["O", 0.3037, 0.2664, 0.0997], ["O", 0.57, 0.9006, 0.4607], ["O", 0.4911, 0.4741, 0.9319], ["Zr", 0.6291, 0.9812, 0.6278], ["Zr", 0.9695, 0.4672, 0.2034], ["O", 0.0557, 0.6937, 0.435], ["Zr", 0.7186, 0.7935, 0.4014], ["O", 0.9438, 0.2035, 0.4337], ["O", 0.7241, 0.1163, 0.4898], ["Zr", 0.1105, 0.3208, 0.4088], ["Zr", 0.3002, 0.5761, 0.2603], ["O", 0.6391, 0.1372, 0.7421], ["Zr", 0.6688, 0.423, 0.9093], ["O", 0.428, 0.7999, 0.1145], ["O", 0.8946, 0.0721, 0.2349], ["O", 0.952, 0.4411, 0.4009], ["Zr", 0.8149, 0.2192, 0.1275], ["Zr", 0.327, 0.8839, 0.237], ["Zr", 0.7983, 0.2197, 0.7043], ["O", 0.7471, 0.0679, 0.0463], ["O", 0.9206, 0.3625, 0.0556], ["O", 0.4714, 0.0892, 0.6008], ["Zr", 0.1909, 0.3475, 0.6985], ["O", 0.4611, 0.5418, 0.5828], ["O", 0.1847, 0.799, 0.9279], ["O", 0.8097, 0.291, 0.8645], ["Hf", 0.3212, 0.1258, 0.4902], ["O", 0.5274, 0.8404, 0.6836], ["O", 0.6252, 0.605, 0.7654], ["O", 0.3654, 0.2989, 0.5739], ["Zr", 0.8877, 0.028, 0.4267], ["O", 0.0171, 0.9588, 0.5474], ["Hf", 0.4659, 0.231, 0.7262], ["O", 0.9299, 0.7587, 0.8535], ["O", 0.6852, 0.933, 0.2754], ["Hf", 0.4474, 0.3972, 0.4381], ["O", 0.0438, 0.1195, 0.0357], ["O", 0.21, 0.1674, 0.3404], ["O", 0.0168, 0.2654, 0.7393], ["Zr", 0.9997, 0.5672, 0.5531], ["Zr", 0.8141, 0.9254, 0.1475], ["Zr", 0.0485, 0.7466, 0.2555], ["Hf", 0.0986, 0.0924, 0.6826], ["O", 0.2941, 0.741, 0.6021], ["O", 0.2513, 0.1735, 0.7505], ["O", 0.657, 0.2895, 0.046], ["Zr", 0.1603, 0.8327, 0.5215], ["O", 0.3563, 0.3904, 0.7725], ["Zr", 0.6748, 0.5238, 0.6058], ["Zr", 0.1736, 0.1706, 0.1606], ["O", 0.9844, 0.8589, 0.0967], ["O", 0.0558, 0.9661, 0.8093], ["O", 0.2346, 0.9934, 0.583], ["O", 0.9101, 0.6395, 0.1668], ["O", 0.2292, 0.9916, 0.1131], ["O", 0.8302, 0.6107, 0.574], ["O", 0.6944, 0.6681, 0.2745], ["O", 0.3882, 0.9993, 0.3685], ["Zr", 0.5616, 0.1185, 0.0124], ["Hf", 0.0946, 0.9524, 0.9907], ["O", 0.8247, 0.5163, 0.8647], ["O", 0.3677, 0.7267, 0.3598], ["O", 0.6219, 0.6745, 0.503], ["O", 0.7989, 0.3636, 0.5911], ["O", 0.6369, 0.4268, 0.4324], ["O", 0.5963, 0.3727, 0.7275], ["Hf", 0.0967, 0.6654, 0.8248], ["Zr", 0.9747, 0.3959, 0.8798], ["O", 0.7938, 0.8942, 0.5427], ["O", 0.1144, 0.5618, 0.2573], ["O", 0.4532, 0.2252, 0.909], ["O", 0.3123, 0.5351, 0.0822], ["O", 0.2689, 0.5945, 0.8418], ["O", 0.1594, 0.879, 0.3408], ["Zr", 0.5668, 0.0741, 0.3371], ["O", 0.8913, 0.8503, 0.3227], ["O", 0.5002, 0.0692, 0.1685], ["Zr", 0.7891, 0.3084, 0.4128], ["O", 0.0476, 0.7429, 0.6571], ["Zr", 0.8517, 0.6533, 0.9884], ["O", 0.0442, 0.5105, 0.7346], ["O", 0.16, 0.3663, 0.8981], ["O", 0.0265, 0.5715, 0.9673], ["O", 0.4716, 0.2256, 0.387], ["O", 0.0661, 0.3105, 0.2265], ["Zr", 0.6476, 0.5137, 0.2229], ["Zr", 0.9097, 0.8799, 0.7065], ["Zr", 0.6055, 0.8184, 0.8702], ["Zr", 0.3221, 0.7049, 0.0024], ["O", 0.5364, 0.9694, 0.9177], ["Hf", 0.4424, 0.5588, 0.773], ["O", 0.4747, 0.4985, 0.2733], ["O", 0.4572, 0.7145, 0.8805], ["O", 0.1403, 0.4436, 0.5459], ["O", 0.7382, 0.8977, 0.7666], ["O", 0.8945, 0.0717, 0.6836], ["Zr", 0.3283, 0.3804, 0.9663], ["O", 0.1538, 0.2145, 0.5514], ["Zr", 0.4572, 0.7515, 0.5293], ["O", 0.7378, 0.8027, 0.0118], ["O", 0.2802, 0.4232, 0.3639]]}, "structure_after_r2scan": {"lattice_angstrom": [[10.922, 0.269, -0.07], [0.269, 10.874, -0.449], [-0.07, -0.449, 11.251]], "sites_fractional": [["O", 0.1905, 0.7452, 0.1818], ["O", 0.6921, 0.5586, 0.0608], ["O", 0.7993, 0.3581, 0.2414], ["O", 0.7399, 0.1294, 0.2349], ["O", 0.3531, 0.2821, 0.0771], ["O", 0.5749, 0.8921, 0.4562], ["O", 0.4866, 0.5192, 0.9167], ["Zr", 0.6551, 0.9924, 0.6145], ["Zr", 0.9744, 0.4524, 0.2208], ["O", 0.0428, 0.694, 0.4423], ["Zr", 0.7216, 0.7898, 0.3863], ["O", 0.9425, 0.1734, 0.4054], ["O", 0.7262, 0.075, 0.4538], ["Zr", 0.0968, 0.2852, 0.4116], ["Zr", 0.2987, 0.5823, 0.2683], ["O", 0.6459, 0.1508, 0.7309], ["Zr", 0.6509, 0.4301, 0.9194], ["O", 0.4079, 0.7918, 0.1655], ["O", 0.9229, 0.0736, 0.0784], ["O", 0.9613, 0.4366, 0.4012], ["Zr", 0.8041, 0.2265, 0.0859], ["Zr", 0.2862, 0.8899, 0.2727], ["Zr", 0.806, 0.2314, 0.7138], ["O", 0.6943, 0.0808, 0.0198], ["O", 0.9428, 0.3558, 0.0594], ["O", 0.4922, 0.1012, 0.5808], ["Zr", 0.1862, 0.347, 0.696], ["O", 0.4694, 0.5303, 0.5665], ["O", 0.1668, 0.8097, 0.9488], ["O", 0.8027, 0.2825, 0.8938], ["Hf", 0.3194, 0.1104, 0.5138], ["O", 0.5228, 0.8818, 0.6784], ["O", 0.587, 0.6543, 0.7295], ["O", 0.3713, 0.2941, 0.5514], ["Zr", 0.922, 0.0007, 0.4595], ["O", 0.0385, 0.9447, 0.5948], ["Hf", 0.4795, 0.2505, 0.7096], ["O", 0.9193, 0.7561, 0.8531], ["O", 0.6586, 0.8982, 0.2428], ["Hf", 0.454, 0.3967, 0.4294], ["O", 0.1596, 0.1282, 0.9977], ["O", 0.2406, 0.1706, 0.3536], ["O", 0.0133, 0.2464, 0.7543], ["Zr", 0.0024, 0.5593, 0.5527], ["Zr", 0.7856, 0.9497, 0.125], ["Zr", 0.0257, 0.7443, 0.2546], ["Hf", 0.1286, 0.0779, 0.713], ["O", 0.3189, 0.7136, 0.6453], ["O", 0.2872, 0.1763, 0.733], ["O", 0.631, 0.3271, 0.0727], ["Zr", 0.1749, 0.8033, 0.5375], ["O", 0.3542, 0.4119, 0.7509], ["Zr", 0.6759, 0.519, 0.598], ["Zr", 0.2367, 0.1793, 0.1578], ["O", 0.9477, 0.8374, 0.0953], ["O", 0.0307, 0.9814, 0.8258], ["O", 0.259, 0.966, 0.6022], ["O", 0.9097, 0.6224, 0.1663], ["O", 0.1906, 0.9914, 0.1597], ["O", 0.8376, 0.5925, 0.6085], ["O", 0.7313, 0.6299, 0.2966], ["O", 0.3928, 0.9955, 0.3812], ["Zr", 0.5162, 0.151, 0.0238], ["Hf", 0.0727, 0.9745, 0.0108], ["O", 0.8112, 0.5146, 0.8698], ["O", 0.3231, 0.7404, 0.4074], ["O", 0.6345, 0.6756, 0.5005], ["O", 0.7941, 0.329, 0.572], ["O", 0.6525, 0.4318, 0.4237], ["O", 0.6165, 0.3893, 0.7253], ["Hf", 0.0901, 0.665, 0.8379], ["Zr", 0.9769, 0.3987, 0.8932], ["O", 0.8136, 0.8607, 0.541], ["O", 0.1137, 0.5598, 0.2573], ["O", 0.4845, 0.2751, 0.8904], ["O", 0.3176, 0.5473, 0.0897], ["O", 0.2624, 0.5952, 0.8709], ["O", 0.122, 0.8972, 0.3774], ["Zr", 0.5619, 0.046, 0.3253], ["O", 0.88, 0.877, 0.3189], ["O", 0.451, 0.089, 0.1769], ["Zr", 0.753, 0.2593, 0.3946], ["O", 0.0642, 0.7267, 0.6672], ["Zr", 0.8409, 0.6652, 0.999], ["O", 0.0502, 0.4986, 0.736], ["O", 0.1683, 0.3674, 0.8904], ["O", 0.0186, 0.5741, 0.9661], ["O", 0.556, 0.2345, 0.3746], ["O", 0.0966, 0.2978, 0.2268], ["Zr", 0.6514, 0.4913, 0.221], ["Zr", 0.9079, 0.8709, 0.7174], ["Zr", 0.5801, 0.8525, 0.8551], ["Zr", 0.3191, 0.7214, 0.0202], ["O", 0.4881, 0.004, 0.916], ["Hf", 0.4174, 0.5946, 0.7562], ["O", 0.4817, 0.5152, 0.2835], ["O", 0.4328, 0.754, 0.8874], ["O", 0.1419, 0.4215, 0.5417], ["O", 0.7349, 0.91, 0.7664], ["O", 0.8559, 0.0643, 0.6461], ["Zr", 0.3363, 0.4102, 0.9504], ["O", 0.1375, 0.185, 0.5647], ["Zr", 0.4758, 0.7536, 0.5487], ["O", 0.7133, 0.8168, 0.9966], ["O", 0.2908, 0.4295, 0.3557]]}, "run_times": ["r²SCAN and HSE06 on the channel's crystal in our DFT code (8 atoms): 40 s on 16 vCPUs (AMD EPYC).", "melt, quench and vibrations of the glass with PET-MAD, 6 runs (105 atoms): 776 to 2,480 s each on 4 vCPUs (AMD EPYC, Intel Xeon).", "r²SCAN relaxation of the glass in our DFT code, 6 runs (105 atoms): 126 to 591 s each on 16 vCPUs (AMD EPYC, Intel Xeon).", "levels of the glass in our DFT code, once with HSE06 and twice with dielectric-dependent PBE0, 6 runs (105 atoms): 230 to 538 s each on 16 vCPUs (AMD EPYC, Intel Xeon).", "melt and quench of the insulator on the channel with PET-MAD, 10 runs (224 atoms): 1,192 to 1,478 s each on 16 vCPUs (AMD EPYC).", "r²SCAN relaxation of the stack in our DFT code, 10 runs (224 atoms): 234 to 833 s each on 16 vCPUs (AMD EPYC, Intel Xeon)."]}